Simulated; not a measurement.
{"material": "amorphous SiO₂/largely crystalline HfO₂ with an oxide layer of 75% Ca and 25% La", "family": "dipole layers between amorphous silica and largely crystalline hafnia", "design": {"dopant": "La", "codopant": "Ca", "share": 75}, "added_cations_1e14_per_cm2": {"Ca": 5.44, "La": 1.81}, "method": "Learned potentials made this structure. NEP89 quenched the two films, and PET-MAD relaxed them, and then, with every mass set to 25 u, melted the middle of the stack at 5000 K, held it at 3200 K for 4.5 ps, cooled it to 1400 K in 9 ps and then to 100 K, and relaxed it. r²SCAN at 500 eV (PAW, Γ point, dipole correction) then relaxed it for up to 12 steps, towards 0.12 eV/Å. Atoms tagged 0 stayed where the potentials put them, and those tagged 2 moved as one body. The undoped stacks' and crystalline oxides' values were calculated beforehand in the DFT code, with the same PAW files. A threshold shift is the vacuum step of a blank, which is the same stack with a layer of HfO₂, less this stack's.", "check_against_measurements": "This method missed its check: for six elements, differences between mean shifts were 0.32 V off, where 0.25 was allowed and predicting no change gives 0.44. That supports a large change's direction, and not its size. The other quantities are unchecked. No measured shift was compared for Ca.", "limits": "There is no silicon channel, gate metal or fixed charge, and the layer was put at the interface by hand. The potentials have no explicit long-range electrostatics. PET-MAD's energies favour large dipoles more than r²SCAN's do, so it probably exaggerates differences between layers. The slab's free faces can set its gap. The melt's height is fixed by an assumed volume for each oxide, which the added thickness mostly repeats.", "note": "This is one small glass. Its step scatters from glass to glass by 0.6 to 1.2 V, depending on the layer, so only the mean of many is a prediction. A state's shares are as the DFT code divides it among the atoms, and another division would give other shares.", "zero_of_the_shifts": "The blank only adds HfO₂ to HfO₂, which should shift nothing, yet its vacuum step lies 0.26 ± 0.05 V from that of the stack with no layer, for an unknown cause. So the zero of these shifts is unsure by about that much, and those from the blank were mostly more negative than the measured ones.", "threshold_shift_of_all_cells_V": {"mean": -0.811, "standard_error": 0.077, "cells": 128, "mean_from_the_stack_with_no_layer": -0.547}, "r2SCAN": {"vacuum_step_hafnia_less_silica_eV": -0.97, "slab_gap_eV": 4.496, "highest_filled_state_shares": {"O": 0.95, "Si": 0.0, "Hf": 0.05, "Ca": 0.0, "La": 0.0}, "lowest_empty_state_shares": {"O": 0.53, "Si": 0.02, "Hf": 0.14, "Ca": 0.13, "La": 0.18}, "threshold_shift_V": 0.019, "largest_force_left_eV_per_angstrom": 0.657, "dopants": {"Ca": {"effective_coordination_number": 4.84, "oxygen_bond_angstrom": 2.335, "share_of_its_oxygens_on_Si": 0.42, "share_of_its_oxygens_on_Hf": 0.67}, "La": {"effective_coordination_number": 4.34, "oxygen_bond_angstrom": 2.399, "share_of_its_oxygens_on_Si": 0.56, "share_of_its_oxygens_on_Hf": 0.44}}, "Si_O_Si_bridges": 43, "oxygens_on_one_Si": 10, "O_O_bonds": 0}, "structure_from_the_learned_potentials": {"cell_angstrom": [10.5, 10.5, 29.0], "elements": "O O O O Si O O Si O O O Si O O Si O O Si O O O O O O O O O O Si O Si O Si O O Si O Si O O O O Si O Si O O Si O O Si Si Si O O Si O O O O O Si Si O Si Si O Si Si Si O O O O O O O O O O Hf Hf Hf Hf Hf O Hf O O Hf Hf O O O O O O O O Hf O O O Hf Hf O Hf O O Hf Hf O Hf O O Hf O O O O O O Hf O O Hf Hf Hf O O Hf Hf Hf O Hf O O O O O O O O O O Ca O O Ca La O O Ca Ca O Ca O O O Ca La", "tags": "01000010101100001000110010110110011101110110101010101000111111100011011021212121222121112212122222112212122111122221211112211211211122221111122111111111111111111", "positions_angstrom": [[1.927, 1.31, 7.762], [8.012, 9.193, 12.244], [3.949, 4.829, 5.991], [0.362, 1.265, 5.641], [1.901, 1.433, 6.129], [4.692, 8.739, 5.507], [6.629, 6.8, 12.262], [2.369, 4.428, 6.121], [9.58, 3.677, 11.579], [0.579, 6.617, 7.565], [0.616, 4.704, 14.256], [5.744, 5.624, 11.525], [9.398, 4.539, 7.342], [5.057, 4.369, 8.192], [8.849, 8.543, 6.187], [2.846, 0.21, 5.615], [1.27, 0.11, 9.892], [0.757, 1.27, 8.879], [10.086, 7.746, 5.466], [2.122, 8.178, 5.986], [8.744, 1.205, 11.575], [9.136, 7.083, 13.041], [7.41, 8.107, 5.554], [7.438, 3.297, 8.567], [5.423, 2.643, 10.192], [5.612, 6.641, 6.801], [4.948, 8.255, 9.968], [2.462, 8.243, 10.685], [5.364, 5.053, 6.761], [3.117, 5.617, 13.888], [6.507, 3.754, 13.796], [6.166, 9.104, 7.625], [8.04, 3.655, 7.09], [5.697, 4.363, 12.523], [0.189, 5.085, 9.683], [8.965, 8.454, 9.356], [9.86, 1.13, 8.074], [9.172, 2.444, 12.555], [3.888, 0.954, 11.647], [0.799, 2.541, 9.942], [2.357, 2.89, 5.568], [8.206, 9.875, 9.73], [8.064, 7.53, 11.958], [6.804, 4.389, 6.28], [0.456, 3.928, 10.773], [1.598, 4.3, 7.577], [4.296, 8.442, 12.682], [5.981, 8.136, 6.317], [6.331, 0.462, 11.496], [1.528, 5.65, 5.366], [5.079, 1.116, 10.621], [9.491, 1.085, 6.487], [6.088, 3.799, 9.302], [8.904, 10.156, 6.035], [3.611, 9.394, 7.813], [0.962, 7.053, 6.048], [7.994, 3.058, 13.503], [0.854, 9.674, 12.237], [8.258, 7.359, 10.343], [10.484, 8.451, 9.889], [6.469, 5.09, 10.2], [7.828, 10.45, 11.194], [3.942, 7.849, 11.23], [8.875, 8.168, 7.761], [4.966, 9.235, 8.704], [0.256, 5.11, 8.08], [4.262, 6.23, 11.294], [2.034, 4.504, 13.48], [3.306, 9.262, 6.214], [1.144, 9.198, 10.74], [5.096, 0.259, 9.267], [8.444, 2.309, 6.267], [2.484, 6.559, 23.572], [2.506, 0.325, 19.893], [2.48, 1.31, 23.574], [6.742, 5.018, 14.783], [5.982, 8.999, 23.63], [6.171, 2.382, 19.473], [4.229, 1.35, 21.62], [4.309, 7.822, 16.766], [9.482, 5.188, 22.1], [4.232, 2.603, 23.204], [0.733, 7.852, 23.202], [9.516, 4.081, 18.276], [7.731, 7.852, 23.202], [9.398, 3.77, 16.313], [0.702, 6.779, 19.486], [9.472, 0.152, 20.021], [7.731, 1.352, 21.619], [0.732, 2.602, 23.203], [0.683, 0.989, 19.392], [2.483, 9.0, 23.634], [7.6, 5.024, 18.089], [0.734, 4.073, 21.814], [0.728, 1.351, 21.618], [2.482, 3.751, 23.632], [9.481, 6.556, 23.572], [7.729, 6.602, 21.617], [7.677, 7.769, 17.303], [3.968, 2.417, 15.416], [5.98, 6.559, 23.572], [9.482, 3.748, 23.625], [4.558, 10.458, 17.834], [2.484, 10.438, 22.105], [9.326, 9.27, 17.126], [5.982, 1.31, 23.574], [5.982, 5.188, 22.101], [7.527, 10.393, 17.765], [0.688, 5.446, 17.923], [7.679, 6.779, 19.165], [4.411, 1.103, 19.466], [7.732, 9.325, 21.814], [5.982, 10.439, 22.104], [9.483, 8.996, 23.625], [5.983, 3.75, 23.629], [7.648, 0.956, 19.507], [4.23, 6.6, 21.615], [10.056, 8.042, 15.756], [2.405, 7.822, 19.039], [0.769, 2.908, 18.811], [5.879, 5.428, 19.971], [4.232, 4.073, 21.815], [4.232, 7.85, 23.202], [5.655, 2.422, 14.201], [4.133, 5.325, 17.956], [7.732, 2.603, 23.203], [5.925, 8.989, 17.183], [5.703, 3.99, 18.401], [4.232, 9.323, 21.815], [6.05, 9.056, 15.189], [2.38, 4.169, 18.262], [4.159, 6.774, 19.388], [9.484, 10.438, 22.102], [0.736, 9.324, 21.816], [2.482, 5.188, 22.102], [7.732, 4.075, 21.813], [5.976, 10.44, 20.08], [2.613, 2.992, 13.876], [8.684, 2.298, 18.455], [9.473, 5.402, 19.938], [3.769, 2.948, 19.021], [9.482, 1.306, 23.575], [0.731, 6.599, 21.618], [2.436, 5.405, 19.996], [0.565, 10.276, 17.816], [9.834, 9.429, 13.887], [2.477, 3.225, 16.528], [5.535, 2.893, 16.754], [0.596, 2.623, 15.358], [9.268, 5.888, 15.086], [1.651, 4.223, 11.831], [3.498, 0.589, 15.192], [5.035, 10.4, 13.56], [1.834, 1.374, 12.208], [5.867, 7.828, 19.092], [2.677, 9.385, 17.221], [10.387, 1.839, 13.394], [9.574, 7.861, 18.998], [9.233, 0.193, 15.699], [7.792, 1.857, 16.236], [4.89, 6.935, 14.62]]}, "structure_after_r2SCAN": {"cell_angstrom": [10.5, 10.5, 29.0], "elements": "O O O O Si O O Si O O O Si O O Si O O Si O O O O O O O O O O Si O Si O Si O O Si O Si O O O O Si O Si O O Si O O Si Si Si O O Si O O O O O Si Si O Si Si O Si Si Si O O O O O O O O O O Hf Hf Hf Hf Hf O Hf O O Hf Hf O O O O O O O O Hf O O O Hf Hf O Hf O O Hf Hf O Hf O O Hf O O O O O O Hf O O Hf Hf Hf O O Hf Hf Hf O Hf O O O O O O O O O O Ca O O Ca La O O Ca Ca O Ca O O O Ca La", "tags": "01000010101100001000110010110110011101110110101010101000111111100011011021212121222121112212122222112212122111122221211112211211211122221111122111111111111111111", "positions_angstrom": [[1.927, 1.31, 7.762], [7.824, 9.07, 12.199], [3.949, 4.829, 5.991], [0.362, 1.265, 5.641], [1.901, 1.433, 6.129], [4.692, 8.739, 5.507], [6.458, 6.695, 12.237], [2.369, 4.428, 6.121], [9.453, 3.574, 11.451], [0.579, 6.617, 7.565], [0.38, 4.589, 14.255], [5.574, 5.529, 11.485], [9.398, 4.539, 7.342], [5.057, 4.369, 8.192], [8.849, 8.543, 6.187], [2.846, 0.21, 5.615], [1.175, 0.063, 9.871], [0.757, 1.27, 8.879], [10.086, 7.746, 5.466], [2.122, 8.178, 5.986], [8.657, 1.073, 11.53], [8.961, 6.95, 12.959], [7.41, 8.107, 5.554], [7.438, 3.297, 8.567], [5.403, 2.611, 10.171], [5.612, 6.641, 6.801], [4.9, 8.251, 9.966], [2.371, 8.2, 10.588], [5.364, 5.053, 6.761], [2.724, 5.799, 13.834], [6.298, 3.608, 13.679], [6.166, 9.104, 7.625], [8.04, 3.655, 7.09], [5.404, 4.278, 12.488], [0.115, 5.085, 9.666], [8.866, 8.404, 9.354], [9.86, 1.13, 8.074], [9.045, 2.361, 12.444], [3.769, 0.898, 11.531], [0.796, 2.558, 9.893], [2.357, 2.89, 5.568], [8.072, 9.803, 9.705], [7.887, 7.412, 11.883], [6.804, 4.389, 6.28], [0.361, 3.898, 10.728], [1.598, 4.3, 7.577], [4.158, 8.275, 12.626], [5.981, 8.136, 6.317], [6.219, 0.408, 11.501], [1.528, 5.65, 5.366], [5.01, 1.095, 10.582], [9.491, 1.085, 6.487], [6.076, 3.764, 9.292], [8.904, 10.156, 6.035], [3.611, 9.394, 7.813], [0.962, 7.053, 6.048], [7.796, 2.989, 13.3], [0.765, 9.561, 12.23], [8.113, 7.28, 10.275], [10.359, 8.394, 9.935], [6.443, 5.013, 10.244], [7.696, 10.356, 11.171], [3.827, 7.762, 11.142], [8.875, 8.168, 7.761], [4.966, 9.235, 8.704], [0.256, 5.11, 8.08], [4.121, 6.139, 11.13], [1.784, 4.566, 13.428], [3.306, 9.262, 6.214], [1.056, 9.157, 10.711], [5.116, 0.262, 9.222], [8.444, 2.309, 6.267], [1.897, 6.302, 23.337], [1.91, 0.104, 19.618], [1.893, 1.053, 23.34], [6.506, 4.85, 14.702], [5.395, 8.742, 23.395], [5.629, 2.181, 19.33], [3.642, 1.092, 21.385], [3.775, 7.552, 17.135], [8.896, 4.931, 21.865], [3.645, 2.346, 22.969], [0.146, 7.594, 22.967], [8.988, 3.841, 18.073], [7.144, 7.595, 22.967], [8.91, 3.507, 16.12], [0.154, 6.502, 19.285], [8.877, -0.115, 19.799], [7.144, 1.095, 21.384], [0.146, 2.344, 22.968], [0.064, 0.791, 19.186], [1.896, 8.743, 23.399], [7.085, 4.792, 17.904], [0.147, 3.816, 21.579], [0.141, 1.094, 21.383], [1.896, 3.494, 23.397], [8.894, 6.299, 23.337], [7.142, 6.345, 21.382], [7.122, 7.591, 17.158], [3.658, 2.256, 15.211], [5.394, 6.302, 23.337], [8.896, 3.49, 23.39], [3.918, 10.36, 17.584], [1.898, 10.181, 21.87], [8.752, 9.04, 16.941], [5.395, 1.053, 23.34], [5.395, 4.931, 21.866], [6.968, 10.24, 17.55], [0.146, 5.197, 17.672], [7.17, 6.537, 19.015], [3.823, 0.939, 19.272], [7.145, 9.068, 21.579], [5.395, 10.182, 21.869], [8.896, 8.739, 23.39], [5.396, 3.493, 23.394], [7.078, 0.76, 19.312], [3.643, 6.343, 21.38], [9.684, 7.799, 15.719], [1.804, 7.604, 18.966], [0.266, 2.68, 18.557], [5.287, 5.208, 19.731], [3.645, 3.816, 21.58], [3.645, 7.593, 22.967], [5.514, 2.25, 14.126], [3.626, 5.044, 17.643], [7.146, 2.346, 22.968], [5.364, 8.865, 17.272], [5.195, 3.771, 18.229], [3.645, 9.066, 21.58], [5.342, 8.843, 15.262], [1.876, 3.937, 18.047], [3.653, 6.585, 19.007], [8.897, 10.181, 21.867], [0.149, 9.067, 21.581], [1.896, 4.931, 21.867], [7.145, 3.818, 21.578], [5.385, 10.213, 19.807], [2.55, 3.144, 13.77], [8.222, 2.043, 18.296], [8.928, 5.139, 19.73], [3.261, 2.795, 18.897], [8.896, 1.049, 23.34], [0.144, 6.342, 21.383], [1.894, 5.157, 19.737], [-0.04, 10.106, 17.596], [9.682, 9.13, 13.789], [2.132, 2.841, 16.395], [5.141, 2.609, 16.621], [0.235, 2.543, 15.299], [8.954, 5.683, 14.99], [1.458, 4.349, 11.812], [3.077, 0.567, 14.565], [4.857, 10.231, 13.421], [1.848, 1.128, 12.532], [5.426, 7.638, 19.08], [2.036, 9.131, 17.341], [10.253, 1.801, 13.322], [9.029, 7.609, 18.845], [8.615, -0.162, 15.422], [7.313, 1.632, 16.014], [4.572, 6.762, 14.647]]}, "run_times": ["melt and quench of 2 cells with the learned potential PET-MAD, 64 runs (161 atoms): 1,942 to 5,912 s each on 4 vCPUs (AMD EPYC, Intel Xeon).", "r²SCAN relaxation, 128 runs (161 atoms): 113 to 760 s each on 16 vCPUs (AMD EPYC, Intel Xeon).", "HSE06 single point, 4 runs (161 atoms): 579 to 783 s each on 16 vCPUs (AMD EPYC, Intel Xeon)."]}